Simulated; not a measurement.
{"formula": "AgZrSi2O7", "space_group": "C2", "property": "Bader charges", "method": {"name": "r²SCAN, with Bader's analysis of the density", "program": "our DFT code", "known_error": "In our tests on over 100 crystals, our DFT code's and VASP's mean charges of an element differed by 0.01 e in the median, and by about 0.3 e at most, in perchlorates, where our DFT code's match a calculation with all the electrons."}, "notes": ["Sites are numbered by element in the order of the structure's list, and are given only where an element's atoms differ by 0.05 e or more.", "A Bader charge is not an oxidation state: in a salt it's usually smaller, and in an alloy it also counts how the atoms share the space.", "Our own script averages the atoms' charges, and gives any maximum of the density on a bond between two like atoms of a non-metal or metalloid to those atoms.", "The remaining notes are on the crystal's structure and ground state.", "r²SCAN can choose the wrong magnetic order, or give one to a crystal that really has none."], "caution": "The crystal's structure or ground state is in some doubt; see the notes after the results.", "values": {"mean_charges_e": {"Ag": 1.09, "Zr": 2.77, "Si": 3.33, "O": -1.5}, "charges_of_unlike_sites_e": {"O1": -1.69, "O2": -1.46, "O3": -1.52, "O4": -1.44}, "mean_basin_volumes_Å3": {"Ag": 16.2, "Zr": 10.2, "Si": 2.8, "O": 14.9}}, "structure": {"cell": {"a": 6.837, "b": 8.579, "c": 4.77, "beta": 103.77}, "sites": [["Ag", "2a", 0, 0, 0], ["Zr", "2a", 0, 0.6168, 0], ["Si", "4c", 0.2041, 0.2903, 0.4141], ["O", "2b", 0, 0.2321, 0.5], ["O", "4c", 0.1214, 0.8015, 0.2866], ["O", "4c", 0.1718, 0.4559, 0.251], ["O", "4c", 0.2463, 0.6535, 0.7999]], "relaxed_in": "r²SCAN", "starting_structure": "a calculated one from the Open Quantum Materials Database"}, "ground_state": {"method": "r²SCAN", "program": "our DFT code", "energy_above_hull_meV_per_atom": 72, "magnetic_order": "antiferromagnetic"}, "notes_on_the_results": {"notes": ["The remaining notes are on the crystal's structure and ground state.", "Without a U, the gap in r²SCAN of a compound with moments on an open d shell can be several times too narrow."]}, "run_times": {"this_property": ["Our DFT code, r²SCAN single point with Bader charges (22 atoms, 144 k-points, spin-polarised): 27 s on 16 vCPUs (AMD EPYC)."]}}